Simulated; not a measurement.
{"conductor": "WSi2 (C11b)", "fault": "stacking fault on (1 1 0), with the vector 1/4[1 -1 1]", "series": ["Planar faults in WSi2 (C11b)", "The stacking fault on (1 1 0), with the vector 1/4[1 -1 1], in C11b conductors"], "method_of_the_energies": "Plane-wave PAW DFT in our DFT code, at 0 K, without vibrations or spin–orbit coupling. The periodic cell has 54 atoms, and two faults about 20 Å apart, which an inversion makes alike. r²SCAN relaxed its atoms (to 0.015 eV/Å, on a coarser mesh, and without the program's test for saddles) and its third vector. The energies are single points on a mesh of 688 k-points in the whole zone, in 2 layers along the normal, with a Gaussian smearing of 0.15 eV extrapolated to none, and with the search for lower electronic states on. Those in PBEsol and RPBE are on r²SCAN's structures, scaled evenly to each method's own bulk volume. The plane waves fade out smoothly around 450 eV in r²SCAN, 450 eV in PBEsol and 450 eV in RPBE. The fault's energy is the excess over the perfect crystal, on the same k-points in the plane, so that much of their error cancels.", "method_of_the_resistance": "Landauer transmission at zero bias between two semi-infinite perfect crystals, from plane-wave PAW DFT in our DFT code, in r²SCAN, PBEsol, LAK (the meta-GGA of Lebeda, Aschebrock and Kümmel) and PBEsol+SOC (with spin–orbit coupling), all on one structure. The junction's potential comes from a slab of 96 atoms, with about 25 Å or more of each crystal, k-points that span 38 Å or more, a Gaussian smearing of 0.1 eV and no search for lower electronic states. The program then solved that slab again with Fermi–Dirac occupations at 300 K, on k-points that it chose for an error of 2% in the resistance (676 inequivalent ones in r²SCAN, where the table of runs counts the first run's). Each crystal's potential comes from a bulk run of its own. The plane waves fade out smoothly around 330 eV in r²SCAN, 330 eV in PBEsol, 570 eV in LAK and 330 eV in PBEsol+SOC. The conductance per area, G, is averaged over the electrons' energies at 300 K, with the atoms at rest, and is summed over 996 inequivalent k-points in r²SCAN, which the program refined. With G₁ and G₂ the perfect crystals' ballistic conductances, the specific resistance is 1/G − (1/G₁ + 1/G₂)/2, a formula that takes the arriving electrons' directions to be randomised. 1 fΩ m² is 10⁻¹⁵ Ω m². The junction is one fault of the periodic cell, cut midway to the next on each side, and not relaxed again.", "structure_found_by": "The crystal above a plane was moved by the vector. r²SCAN relaxed that from a shaken start, in its smallest repeat. So it's the sharp fault, with no search for a wider or rebuilt one.", "tests": "For four faults in Cu, Ru and NiAl, a cell about 1.5 times as long, on finer meshes, changed the energy by under 1% and the resistance by under 3%. On 15 ordered grain boundaries in 11 conductors, 25 Å of each crystal in the slab changed the resistance by at most 0.5%. As a second code, SIESTA with TBtrans repeated 21 of our smaller general boundaries and faults in PBEsol, on the same structures and by the same formula. Of those, 9 had guests, and all were drawn at random. Our DFT code's whole resistance differed from SIESTA's by a median 0.9%, and by at most 19%.", "lab_check": "We found no usable measurement of the resistance of a boundary or fault in such a compound. On elemental metals' clean boundaries this method missed its lab check, as in earlier studies, since real polycrystals resisted up to several times as much. These energies haven't been compared with measurements.", "geometry": {"r²SCAN_lattice_constants_A": [3.212, 3.212, 7.804], "further_slide_as_it_relaxed_A": 0.0}, "doubts": ["Some of these results are doubtful; see the notes after them."], "energy_J_m2": {"r²SCAN": 0.521, "PBEsol": 0.475, "RPBE": 0.467}, "resistance": {"r²SCAN": {"specific_resistance_fOhm_m2": 27.5, "conductance_per_fOhm_m2": 0.02846, "perfect_crystal's_ballistic_conductance_per_fOhm_m2": 0.132, "percent_of_channels_reflected": 78.4, "program's_estimate_of_the_k_sum's_error_in_the_conductance_percent": 1.7}, "PBEsol": {"specific_resistance_fOhm_m2": 21.7, "conductance_per_fOhm_m2": 0.03453, "perfect_crystal's_ballistic_conductance_per_fOhm_m2": 0.137, "percent_of_channels_reflected": 74.9, "program's_estimate_of_the_k_sum's_error_in_the_conductance_percent": 1.6}, "LAK": {"specific_resistance_fOhm_m2": 30.2, "conductance_per_fOhm_m2": 0.02631, "perfect_crystal's_ballistic_conductance_per_fOhm_m2": 0.129, "percent_of_channels_reflected": 79.5, "program's_estimate_of_the_k_sum's_error_in_the_conductance_percent": 1.7}, "PBEsol+SOC": {"specific_resistance_fOhm_m2": 21.9, "conductance_per_fOhm_m2": 0.03393, "perfect_crystal's_ballistic_conductance_per_fOhm_m2": 0.132, "percent_of_channels_reflected": 74.4, "program's_estimate_of_the_k_sum's_error_in_the_conductance_percent": 1.5}}, "its_range_across_methods_as_percent_of_their_mean": 33.7, "resistivity_that_one_such_fault_across_a_line_every_10_nm_would_add_uOhm_cm": {"r²SCAN": 275, "PBEsol": 217, "LAK": 302, "PBEsol+SOC": 219}, "copper_by_the_same_methods": {"of": "the mean of six asymmetric high-angle grain boundaries", "specific_resistance_fOhm_m2": {"r²SCAN": 0.185, "PBEsol": 0.184, "LAK": 0.19}, "this_one's_over_that": {"r²SCAN": 150, "PBEsol": 120, "LAK": 160}}, "the_fault": {"about": "In r²SCAN, against the perfect crystal with as many atoms. An atom is disturbed if its dozen or so nearest neighbours lie, as a root mean square, over 0.26 Å from their places on either side, where one of the wrong element counts as missing.", "repeat's_area_A2": 17.7, "excess_volume_A3_per_A2": -0.06, "disturbed_atoms_per_nm2": 33.9, "thickness_of_their_layer_A": 2.2, "change_in_pairs_within_2.92_A_per_nm2": {"Si–Si": 0.0, "Si–W": 0.0, "W–W": 0.0}, "shortest_distances_A": {"Si–Si": {"here": 2.57, "in_the_bulk": 2.58}, "Si–W": {"here": 2.59, "in_the_bulk": 2.61}, "W–W": {"here": 3.18, "in_the_bulk": 3.21}}, "roomiest_hole's_distance_to_its_atoms_A": {"here": 1.74, "in_the_bulk": 1.74}}, "structure": {"repeat_in_the_plane_A": [[4.5146, 0.0, 0.0], [2.23, 3.9254, 0.0]], "lower_crystal": {"fills_the_heights_below_A": -1.135, "vectors_A": [[-4.5146, 0.0, 0.0], [-2.23, -3.9254, 0.0], [3.3723, 1.9627, 2.2709]], "atoms_A": [["W", 6.745, 3.925, 0.0], ["Si", 4.486, 2.611, 0.0], ["Si", 2.258, 1.314, 0.0]]}, "atoms_between_A": [["Si", 2.259, 1.315, 0.0], ["W", 0.0, 0.0, 0.0], ["Si", 4.486, 2.611, 0.0], ["Si", 1.111, 0.648, 2.271], ["Si", 5.631, 3.278, 2.271], ["W", 3.371, 1.963, 2.272], ["Si", 4.481, 2.61, 4.541], ["Si", 2.259, 1.317, 4.541], ["W", -0.002, 0.001, 4.547], ["Si", 1.11, 0.651, 6.811], ["Si", 5.629, 3.276, 6.811], ["W", 3.37, 1.964, 6.819], ["W", -0.002, 0.002, 9.072], ["Si", 4.511, 2.61, 9.076], ["Si", 2.229, 1.318, 9.076], ["Si", 2.254, 2.61, 11.304], ["Si", 4.486, 1.319, 11.304], ["W", 2.255, 0.002, 11.307], ["W", 1.113, 1.965, 13.561], ["Si", 3.368, 0.652, 13.568], ["Si", 3.373, 3.277, 13.568], ["W", 2.256, 0.002, 15.833], ["Si", 2.224, 2.611, 15.839], ["Si", 4.517, 1.318, 15.839], ["W", 1.114, 1.963, 18.108], ["Si", 3.369, 0.648, 18.109], ["Si", 3.374, 3.279, 18.109], ["W", 2.257, 0.0, 20.38], ["Si", 2.229, 2.61, 20.38], ["Si", 4.516, 1.314, 20.38]], "upper_crystal": {"fills_the_heights_above_A": 21.515, "vectors_A": [[-4.5146, 0.0, 0.0], [-2.23, -3.9254, 0.0], [3.3723, 1.9627, 2.2709]], "atoms_A": [["W", 2.257, 0.0, 20.38], ["Si", -0.001, -1.315, 20.38], ["Si", -2.229, -2.611, 20.38]]}}, "notes_on_the_results": {"doubts": ["In r²SCAN, PBEsol, LAK and PBEsol+SOC: a crystal has few channels. "]}, "run_times": ["r²SCAN relaxation of the bulk, in our DFT code (3 atoms): 50 s on 16 vCPUs (AMD EPYC).", "r²SCAN relaxation of the faulted cell, in our DFT code (54 atoms): 11 s on one H200.", "r²SCAN single points of the grains' perfect crystals, in our DFT code, 2 runs (3 atoms): 6 to 12 s each on one H200.", "r²SCAN single point of the bicrystal, in our DFT code (54 atoms): 31 s on one H200.", "PBEsol relaxation of the bulk, in our DFT code (3 atoms): 18 s on one H200.", "PBEsol single point of the bicrystal, in our DFT code (54 atoms): 23 s on one H200.", "PBEsol single points of the grains' perfect crystals, in our DFT code (3 atoms): 20 s on one H200.", "RPBE relaxation of the bulk, in our DFT code (3 atoms): 15 s on one H200.", "RPBE single point of the bicrystal, in our DFT code (54 atoms): 25 s on one H200.", "RPBE single points of the grains' perfect crystals, in our DFT code (3 atoms): 11 s on one H200.", "r²SCAN transmission in our DFT code (96 atoms): 128 s on one H200.", "PBEsol transmission in our DFT code (96 atoms): 109 s on one H200.", "LAK transmission in our DFT code (96 atoms): 259 s on one H200.", "PBEsol+SOC transmission in our DFT code (96 atoms): 2,250 s on one H200."]}